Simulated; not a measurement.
{"formula": "Zr3Pd", "space_group": "Cmcm", "property": "optical response and colour of a metal", "method": {"name": "r²SCAN", "program": "dft", "known_error": "In our tests on 21 metals, its reflectance near 633 nm missed the measured one by 4 percentage points in the median, but by 19 to 28 in copper, TiN and AuAl₂, and in an earlier test by 38 in VN."}, "notes": ["The spectrum is that of independent particles, without local fields or spin–orbit coupling. The free electrons' damping isn't calculated, but taken as 0.1 eV. The transitions between bands are smeared by 0.1 eV, and their lifetimes, which would smooth peaks and dips, are left out.", "A reflectance is a flat surface's at normal incidence, and the colour is that of its mirror reflection in daylight. They and ε are means over polarisations. The film is free-standing and has that mean ε, and the sunlight is AM1.5G. The sphere is far smaller than the wavelength, and a value for a range is a mean over photon energy.", "The lowest plasmon is taken as the first energy at which ε₁ rises through zero with an ε₂ under 2, or under 5 if that zero is sharp. The strongest peak of energy loss can lie far higher. Over 8 eV ε₁ often grazes zero, so the plasmon can be many eV wide, and another zero could have counted. Its energy hasn't been tested against measurement."], "caution": "The crystal's structure or ground state is in some doubt; see the notes after the results.", "values": {"unscreened_plasma_energy_of_free_electrons_eV": 2.6, "least_unscreened_plasma_energy_over_polarisations_eV": 2.22, "polarisation_of_plasmon_and_onset": "along a", "lowest_plasmon_eV": 14.4, "interband_onset_eV": null, "reflectance_percent": {"450 nm": 61, "550 nm": 60, "633 nm": 63, "650 nm": 64}, "permittivity_at_633_nm": {"ε1": -6.1, "ε2": 28}, "interband_ε2": {"0.5 eV": 71, "0.75 eV": 58, "1 eV": 49, "1.25 eV": 45, "1.5 eV": 36, "2 eV": 26, "3 eV": 13, "5 eV": 9.2}, "plasmonic_quality_−ε1/ε2_at_633_nm": 0.22, "colour_CIELAB": {"L*": 82, "a*": 1, "b*": 0, "C*": 1}, "sunlight_absorbed_by_an_opaque_piece_percent": 37, "daylight_through_a_10_nm_film_percent": 18, "width_of_hyperbolic_range_eV": 0.0, "absorption_of_a_small_sphere_in_water_um2_per_um3": {"400 to 700 nm": 13, "700 to 1350 nm": 3.6}, "mean_interband_ε2_from_800_to_2500_nm": 50}, "structure": {"cell": {"a": 3.273, "b": 10.89, "c": 9.508}, "sites": [["Zr", "4c", 0, 0.0717, 0.25], ["Zr", "8f", 0, 0.3686, 0.0428], ["Pd", "4c", 0, 0.7775, 0.25]], "relaxed_in": "r²SCAN", "starting_structure": "a calculated one from the Alexandria database"}, "ground_state": {"method": "r²SCAN", "program": "dft", "energy_above_hull_meV_per_atom": 25, "magnetic_order": "none"}, "notes_on_the_results": {"notes": ["The free electrons' plasma energy is 2.60 eV (2.9 along a, 2.2 along b and 2.6 along c). The plasmon is given for light polarised along a, where the crystal conducts best. That polarisation's ε₁ first rises through zero at 0.50 eV, but with an ε₂ of 72 that is too damped to count as a plasmon. The lowest zero that is sharp, or has little loss, is the plasmon at 14.40 eV.", "For light polarised along a, the ε₂ of the transitions between bands is already over 1 at 0.3 eV, the lowest energy that is looked at, so no onset is given. A clear window, in which it stays under 1 just above the plasmon, is looked for only where the plasmon lies under 5 eV.", "At 633 nm, depending on the polarisation, it reflects 65% along a, 60% along b and 64% along c, a contrast of 5 points.", "The absorption of a small sphere of it in water has no strong, clear peak between 0.5 and 5 eV, but rises to 58 μm² per μm³ by 5 eV. The sphere's plasmon needs ε₁ near −3.5 and a small ε₂.", "From 3.83 eV to 4.37 eV, ε₁ is negative for one polarisation and positive for another, and that is the widest of several such stretches. But to count as hyperbolic it has to be larger in size than ε₂ in both, and no such range is 0.05 eV wide. Within that stretch it comes nearest at 4.00 eV, where ε is −2.1 + 9.3i along a, −0.51 + 9.7i along b and 1.0 + 8.9i along c.", "The remaining notes are on the crystal's structure and ground state.", "Learned potentials relaxed some other structures of this formula and put them higher, and DFT didn't calculate them, so one may still be lower."]}, "run_times": {"this_property": ["r²SCAN single point with independent-particle optics (8 atoms, 432 k-points, 216-point k-mesh for the optics, 145 bands, k·p interpolation between the k-points): 1.8 min on 4 vCPUs (AMD EPYC)."]}}